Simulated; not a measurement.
{"formula": "Sc5RuAl2", "space_group": "Pbam", "property": "optical response and colour of a metal", "method": {"name": "r²SCAN", "program": "dft", "known_error": "In our tests on 21 metals, its reflectance near 633 nm missed the measured one by 4 percentage points in the median, but by 19 to 28 in copper, TiN and AuAl₂, and in an earlier test by 38 in VN."}, "notes": ["The spectrum is that of independent particles, without local fields or spin–orbit coupling. The free electrons' damping isn't calculated, but taken as 0.1 eV. The transitions between bands are smeared by 0.1 eV, and their lifetimes, which would smooth peaks and dips, are left out.", "A reflectance is a flat surface's at normal incidence, and the colour is that of its mirror reflection in daylight. They and ε are means over polarisations. The film is free-standing and has that mean ε, and the sunlight is AM1.5G. The sphere is far smaller than the wavelength, and a value for a range is a mean over photon energy.", "The lowest plasmon is taken as the first energy at which ε₁ rises through zero with an ε₂ under 2, or under 5 if that zero is sharp. The strongest peak of energy loss can lie far higher. Over 8 eV ε₁ often grazes zero, so the plasmon can be many eV wide, and another zero could have counted. Its energy hasn't been tested against measurement."], "structure": {"cell": {"a": 6.031, "b": 11.475, "c": 4.639}, "sites": [["Sc", "2a", 0, 0, 0], ["Sc", "4g", 0.1168, 0.2789, 0], ["Sc", "4h", 0.1642, 0.6045, 0.5], ["Ru", "2c", 0, 0.5, 0], ["Al", "4h", 0.1443, 0.8599, 0.5]], "relaxed_in": "r²SCAN", "starting_structure": "a calculated one from the Alexandria database"}, "values": {"unscreened_plasma_energy_of_free_electrons_eV": 2.32, "least_unscreened_plasma_energy_over_polarisations_eV": 2.0, "polarisation_of_plasmon_and_onset": "along c", "lowest_plasmon_eV": 13.71, "interband_onset_eV": null, "reflectance_percent": {"450 nm": 50, "550 nm": 51, "633 nm": 55, "650 nm": 55}, "permittivity_at_633_nm": {"ε1": -1.2, "ε2": 19}, "interband_ε2": {"0.5 eV": 62, "0.75 eV": 44, "1 eV": 33, "1.25 eV": 29, "1.5 eV": 26, "2 eV": 19, "3 eV": 14, "5 eV": 7.1}, "plasmonic_quality_−ε1/ε2_at_633_nm": 0.06, "colour_CIELAB": {"L*": 77, "a*": 3, "b*": 1, "C*": 3}, "sunlight_absorbed_by_an_opaque_piece_percent": 44, "daylight_through_a_10_nm_film_percent": 26, "width_of_hyperbolic_range_eV": 0.0, "absorption_of_a_small_sphere_in_water_um2_per_um3": {"400 to 700 nm": 16, "700 to 1350 nm": 5.1}, "mean_interband_ε2_from_800_to_2500_nm": 36}, "ground_state": {"method": "r²SCAN", "program": "dft", "energy_above_hull_meV_per_atom": 37, "magnetic_order": "none"}, "notes_on_the_results": {"notes": ["The free electrons' plasma energy is 2.32 eV (2.0 along a, 2.5 along b and 2.5 along c). The plasmon is given for light polarised along c, where the crystal conducts best. That polarisation's ε₁ first rises through zero at 1.58 eV, but with an ε₂ of 19 that is too damped to count as a plasmon. The lowest zero that is sharp, or has little loss, is the plasmon at 13.71 eV.", "For light polarised along c, the ε₂ of the transitions between bands is already over 1 at 0.3 eV, the lowest energy that is looked at, so no onset is given. A clear window, in which it stays under 1 just above the plasmon, is looked for only where the plasmon lies under 5 eV.", "At 633 nm, by axis, ε is −5.6 + 18i along a, 1.0 + 23i along b and 0.99 + 17i along c. Depending on the polarisation, it reflects 59% along a, 55% along b and 50% along c, a contrast of 9 points.", "The absorption of a small sphere of it in water has no strong, clear peak between 0.5 and 5 eV, but rises to 71 μm² per μm³ by 5 eV. The sphere's plasmon needs ε₁ near −3.5 and a small ε₂.", "From 0.3 eV, the lowest energy that is looked at, to 3.11 eV, ε₁ is negative for one polarisation and positive for another. But to count as hyperbolic it has to be larger in size than ε₂ in both, and no such range is 0.05 eV wide. Within that stretch it comes nearest at 0.96 eV, where ε is 8.2 + 45i along a, 9.2 + 28i along b and −10 + 31i along c."]}, "run_times": {"this_property": ["r²SCAN single point with independent-particle optics (16 atoms, 192 k-points, 96-point k-mesh for the optics, 230 bands, k·p interpolation between the k-points): 2.8 min on 4 vCPUs (AMD EPYC)."]}}